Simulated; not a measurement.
{"formula": "Y2PdPt4Si3", "space_group": "P-4m2", "property": "electric field gradients and quadrupole couplings", "method": {"name": "r²SCAN", "program": "our DFT code", "known_error": "These runs use's own PAW data, which differ from the ground state's."}, "notes": ["The gradients are for atoms at rest. Vzz is the tensor's principal value of largest size. A coupling is the size of eQVzz/h, for the isotope's tabulated quadrupole moment Q (Stone, IAEA, INDC(NDS)-0833, 2021). A site's number counts its element's sites in the structure's order.", "Spin–orbit coupling is left out, which can move the gradients at and beside Pt. In our tests it moved some heavy elements' by next to nothing, and Bi's in Bi₂Se₃ by over half."], "caution": "Some of these results are doubtful; see the notes after them.", "values": {"sites": {"Y": {"Vzz_1e21_V_per_m2": 4.07, "asymmetry": 0.06}, "Pd": {"Vzz_1e21_V_per_m2": 1.14, "asymmetry": 0.0, "isotope": "105Pd", "quadrupole_coupling_size_MHz": 18.2, "highest_NQR_line_MHz": 5.45}, "Pt1": {"Vzz_1e21_V_per_m2": -4.21, "asymmetry": 0.0, "Vzz_axis": "along c"}, "Pt2": {"Vzz_1e21_V_per_m2": -3.42, "asymmetry": 0.0, "Vzz_axis": "along c"}, "Pt3": {"Vzz_1e21_V_per_m2": 7.6, "asymmetry": 0.06, "Vzz_axis": "at right angles to c"}, "Si1": {"Vzz_1e21_V_per_m2": 0.03}, "Si2": {"Vzz_1e21_V_per_m2": -2.32, "asymmetry": 0.17}}}, "structure": {"cell": {"a": 4.118, "c": 10.374}, "sites": [["Y", "2g", 0, 0.5, 0.2439], ["Pd", "1a", 0, 0, 0], ["Pt", "1c", 0.5, 0.5, 0.5], ["Pt", "1d", 0, 0, 0.5], ["Pt", "2g", 0, 0.5, 0.8487], ["Si", "1b", 0.5, 0.5, 0], ["Si", "2g", 0, 0.5, 0.6283]], "relaxed_in": "r²SCAN", "starting_structure": "a calculated one from the Alexandria database"}, "ground_state": {"method": "r²SCAN", "program": "our DFT code", "energy_above_hull_meV_per_atom": 90, "magnetic_order": "none"}, "notes_on_the_results": {"notes": ["At Pt1, a coarser mesh of k-points changes the gradient by 6%.", "By Löwdin's projections in our DFT code, Pt1's d orbitals hold 8.99 electrons, and dxy + dx²−y² − (dxz + dyz)/2 − dz² is −0.05, with z along the axis of Vzz; Pt2's d orbitals hold 8.99 electrons, and dxy + dx²−y² − (dxz + dyz)/2 − dz² is −0.03, with z along the axis of Vzz; Pt3's d orbitals hold 8.99 electrons, and dxy + dx²−y² − (dxz + dyz)/2 − dz² is −0.09, with z along the axis of Vzz. These counts move charge from anions to cations, so they compare only between sites with like neighbours, and to about 0.03 electron. A positive imbalance makes Vzz more positive, but uneven p orbitals, which aren't counted, often outweigh it.", "The gradient at Pd, Pt1, Pt2 and Pt3 is what is left of large parts that cancel. In our repeats of gradients over 0.3 × 10²¹ V/m² that passed our other checks, our DFT code's and VASP's sizes differed by over a quarter at 3 of 36 sites of Pd.", "At Y, Pd, Si1 and Si2, a coarser mesh of k-points may change the gradient by up to a quarter, or by 0.04 × 10²¹ V/m² where it is small.", "We haven't compared a gradient at Pt1, Pt2 and Pt3 with measurement, so the known error doesn't cover it.", "At Si1 the asymmetry comes out as 0.00. Only Vzz is given as a value, and it shows only that the gradient is near zero, since in a metal so small a one may be mostly the k-mesh's noise."]}, "run_times": {"this_property": ["Our DFT code, r²SCAN single point with electric field gradients (10 atoms, 2,250 k-points): 70 s on 4 vCPUs (AMD EPYC).", "Our DFT code, r²SCAN single point with electric field gradients on a coarser k-mesh as a check (10 atoms, 1,024 k-points): 1.7 min on 4 vCPUs (Intel Xeon).", "Our DFT code, r²SCAN single point (10 atoms, 486 k-points): 52 s on 4 vCPUs (Intel Xeon).", "Together these used 15 vCPU-minutes."]}}